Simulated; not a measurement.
{"formula": "GaP", "crystal": "GaP", "space_group": "F-43m", "property": "how much a point defect lowers the lattice thermal conductivity", "of": {"defect": "As on Ga's site", "site": "4a (0, 0, 0)", "charge": 0, "unpaired_electrons": 0, "guest's_distance_from_that_site_in_r²SCAN_Å": 0.0, "masses_amu": {"As": 74.9, "Ga": 69.7}, "1e20_per_cm3_as_percent_of_the_atoms": 0.2}, "series": ["Defects on Ga's site in GaP, at a charge of 0, as scatterers of heat", "As on Ga's site in GaP, at each charge, as a scatterer of heat", "As on Ga's site in different crystals, at a charge of 0, as a scatterer of heat"], "method": {"programs": "VASP 6.6.1 for the forces, phono3py 4.13 for three-phonon scattering and the Boltzmann equation, FourPhonon 1.3 for four-phonon scattering, and our own scripts for the sum over the three lowest branches, isotope scattering (by Tamura's formula), relaxations, force constants and T-matrix", "steps": ["The defect's spin and starting structure were taken from a separate search of ours in VASP, among several structures. By that search's energies in r²SCAN, set against HSE06's band edges, this is its stable charge for Fermi levels from 1.09 to 2.11 eV above the valence-band top, in a gap of 2.26 eV.", "It was relaxed in r²SCAN in supercells of 64 and 216 sites, and from r²SCAN's structure in HSE06 and in PBEsol in 64, each at that method's own lattice constants. Since one k-point can distort a defect in the small supercell, r²SCAN relaxed it there with 4 symmetric ones, and the force that one alone then leaves was taken out of the other two methods' relaxations. Its distances and stretching constants are given for the large supercell in r²SCAN, and for the small one in the other two.", "In each of those, force constants were calculated for the guest and its first neighbours, and for any far-moved or spin-bearing atoms and their neighbours, by moves of ±0.02 Å, with symmetry used for equivalent atoms. In r²SCAN's small supercell that was done for the nearest 17 atoms, out to about the second neighbours, and every method takes the outer ones' part from there. HSE06 and PBEsol take the change from the small supercell to the large one from r²SCAN. Further out, to about 11 Å, the change in the force constants comes from the defect's strain and the pure crystal's third-order constants.", "Each phonon's rate of scattering is the T-matrix's, which holds to all orders for one defect in an endless crystal (after Mingo and others, 2010). It's averaged over the defect's orientations, multiplied by the concentration, and added to the phonon's other rates. A rate that is given for a frequency is a weighted mean over the phonons within about 12% of it, each scaled to it as the fourth power (or within about 20% and as the square, for the pure crystal's). So near a sharp resonance it can be far from the rate at that very frequency. Mass and bonds interfere, so their separate parts don't add up to the whole. A resonance here is a frequency at which one scattering channel's phase shift rises through an odd multiple of π/2, where that channel scatters as strongly as it can. It may be sharp or very broad, and is counted only if the shift goes on by at least 0.1π before it falls back. The shifts are found with the crystal's spectrum smoothed over about 0.2% of its highest frequency, so a resonance that needs a sharper feature of that spectrum, such as a flat band's edge, isn't counted. In 200 tests on coarser grids of frequencies and wavevectors, 96% gave the same result within 3%. In the others the lowest resonance moved by up to 60%, or was found on only one grid.", "The pure crystal was relaxed in each method, at 0 K and with no thermal expansion. HSE06's was relaxed in r²SCAN with the hybrid's change in the forces and stress added, as found in a supercell of 64 atoms.", "Its harmonic force constants come from moving each atom by ±0.02 Å, in r²SCAN in a supercell of 216 atoms. HSE06's and PBEsol's are those, plus the method's own difference from r²SCAN in 64 atoms. Each supercell has one k-point, away from Γ, and a cutoff of 420 eV. The host's Ga has its d shell in the PAW core. The dipoles' long-range part has VASP's Born charges in PBEsol, and the electronic permittivity in r²SCAN from our DFT code. It's multiplied by 1.02 in HSE06 and 0.89 in PBEsol, as fitted to their distant force constants.", "Its third- and fourth-order constants were fitted to the forces in small, randomly shaken supercells, in r²SCAN and in PBEsol. HSE06 has no fit of its own. It takes r²SCAN's, with the third order multiplied by 1.01, the ratio of the two methods' cubic forces in one shaken supercell.", "The conductivity is the lattice's alone, with three-phonon, four-phonon and natural isotope scattering, and is a mean over directions unless one is named. Relaxation times were summed over a mesh of 29,791 wavevectors, except in the three lowest branches, which our own script summed over 6,000 distinct ones that crowd towards Γ. There the three- and four-phonon rates are interpolated, with the three-phonon ones near Γ calculated on meshes two and four times as fine. For longer waves than were calculated, both are taken to fall as the square of the frequency. What the full solution of the Boltzmann equation adds to the relaxation times' result was taken from a mesh of 9,261 wavevectors, and the tunnelling between branches was added."], "known_error": "This method missed our pass mark against measurements at 300 K. For 11 impurities that give few free carriers, r²SCAN's added thermal resistivity is typically off by a factor of 1.6, either way, where the mark was 1.5. The worst three are off by 2.5 to 3, and the conductivity itself typically by 22%. Of 21 pairs of their samples that differ clearly, 15 are in the right order. A twelfth impurity gave no result. The change in the force constants is cut off beyond the nearest atoms, in every method alike. Against r²SCAN's own forces for a frozen sound wave, on ten dopants, that put the bonds' part of the scattering off by about 10% in the middle of the acoustic band, and by a typical factor of 1.5 (2.7 at worst) at the lowest frequencies tested, either way. Against published calculations of 12 defects, r²SCAN's added resistivity is within 40% for nine. For three shallow dopants it's about two to four times smaller than theirs, which we haven't explained."}, "results": {"r²SCAN": {"mean_conductivity_at_300_K_W_per_m_K": {"pure": 103, "1e17 per cm³": 99.6, "1e18 per cm³": 84.2, "1e19 per cm³": 53.8, "1e20 per cm³": 26.9, "1e21 per cm³": 9.5}, "defects_per_cm3_that_lower_it_by": {"a tenth": 4.2e+17, "half": 1.2e+19}, "with_1e20_defects_per_cm3": {"fall_at_300_K_percent": 74, "added_thermal_resistivity_at_300_K_m_K_per_kW": 27, "conductivity_at_300_K_with_part_of_the_scattering_W_per_m_K": {"the change of mass alone": 102, "the change of the bonds alone": 27.1}, "other_conductivities_W_per_m_K": {"at 200 K": {"pure": 173, "with_defects": 36.9}, "at 400 K": {"pure": 71.1, "with_defects": 21.5}, "at 600 K": {"pure": 42.1, "with_defects": 15.6}, "with boundaries that limit free paths to 20 nm, at 300 K": {"pure": 8.03, "with_defects": 5.78}, "with boundaries that limit free paths to 100 nm, at 300 K": {"pure": 22.3, "with_defects": 10.9}, "with boundaries that limit free paths to 1000 nm, at 300 K": {"pure": 58.9, "with_defects": 16.5}}, "below_which_half_of_the_heat_is_carried_by_relaxation_times_at_300_K": {"frequency_THz": {"pure": 2.1}, "free_path_nm": {"pure": 770}}, "mean_scattering_rates_of_phonons_at_300_K_per_ns": {"0.5 THz": {"by_the_defects": 0.24, "by_their_mass_alone": 5.1e-05, "by_their_bonds_alone": 0.24, "in_the_pure_crystal": 0.77}, "1 THz": {"by_the_defects": 5.6, "by_their_mass_alone": 0.00094, "by_their_bonds_alone": 5.6, "in_the_pure_crystal": 5.0}, "1.5 THz": {"by_the_defects": 71, "by_their_mass_alone": 0.0061, "by_their_bonds_alone": 69, "in_the_pure_crystal": 3.6}, "2 THz": {"by_the_defects": 290, "by_their_mass_alone": 0.031, "by_their_bonds_alone": 280, "in_the_pure_crystal": 3.9}, "3 THz": {"by_the_defects": 73, "by_their_mass_alone": 0.54, "by_their_bonds_alone": 71, "in_the_pure_crystal": 28}, "4 THz": {"by_the_defects": 35, "by_their_mass_alone": 0.51, "by_their_bonds_alone": 34, "in_the_pure_crystal": 160}}}, "lowest_resonance": {"frequency_THz": 2.0}, "the_guest's_neighbours": [{"to": "4 P", "distance_Å": 2.51, "stretching_constant_eV_per_Å2": 3.7}], "Ga's_neighbours_in_the_pure_crystal": [{"to": "4 P", "distance_Å": 2.37, "stretching_constant_eV_per_Å2": 6.4}], "principal_stiffnesses_against_moving_that_atom_alone_eV_per_Å2": {"As": [8.7, 8.7, 8.7], "Ga in the pure crystal": [10.9, 10.9, 10.9]}}, "HSE06": {"mean_conductivity_at_300_K_W_per_m_K": {"pure": 113, "1e17 per cm³": 109, "1e18 per cm³": 89.9, "1e19 per cm³": 56.3, "1e20 per cm³": 27.5, "1e21 per cm³": 9.44}, "defects_per_cm3_that_lower_it_by": {"a tenth": 3.3e+17, "half": 9.9e+18}, "with_1e20_defects_per_cm3": {"fall_at_300_K_percent": 76, "added_thermal_resistivity_at_300_K_m_K_per_kW": 27, "conductivity_at_300_K_with_part_of_the_scattering_W_per_m_K": {"the change of mass alone": 112, "the change of the bonds alone": 27.7}, "other_conductivities_W_per_m_K": {"at 200 K": {"pure": 189, "with_defects": 37.4}, "at 400 K": {"pure": 78.3, "with_defects": 22.2}, "at 600 K": {"pure": 46.7, "with_defects": 16.2}, "with boundaries that limit free paths to 20 nm, at 300 K": {"pure": 8.41, "with_defects": 6.01}, "with boundaries that limit free paths to 100 nm, at 300 K": {"pure": 23.6, "with_defects": 11.4}, "with boundaries that limit free paths to 1000 nm, at 300 K": {"pure": 63.2, "with_defects": 16.9}}, "below_which_half_of_the_heat_is_carried_by_relaxation_times_at_300_K": {"frequency_THz": {"pure": 2.1}, "free_path_nm": {"pure": 840}}, "mean_scattering_rates_of_phonons_at_300_K_per_ns": {"0.5 THz": {"by_the_defects": 0.3, "by_their_mass_alone": 5e-05, "by_their_bonds_alone": 0.3, "in_the_pure_crystal": 0.75}, "1 THz": {"by_the_defects": 7.6, "by_their_mass_alone": 0.00091, "by_their_bonds_alone": 7.6, "in_the_pure_crystal": 4.4}, "1.5 THz": {"by_the_defects": 110, "by_their_mass_alone": 0.0059, "by_their_bonds_alone": 110, "in_the_pure_crystal": 3.4}, "2 THz": {"by_the_defects": 300, "by_their_mass_alone": 0.029, "by_their_bonds_alone": 300, "in_the_pure_crystal": 3.5}, "3 THz": {"by_the_defects": 75, "by_their_mass_alone": 0.52, "by_their_bonds_alone": 74, "in_the_pure_crystal": 24}, "4 THz": {"by_the_defects": 36, "by_their_mass_alone": 0.51, "by_their_bonds_alone": 35, "in_the_pure_crystal": 120}}}, "lowest_resonance": {"frequency_THz": 1.9}, "the_guest's_neighbours": [{"to": "4 P", "distance_Å": 2.49, "stretching_constant_eV_per_Å2": 4.2}], "Ga's_neighbours_in_the_pure_crystal": [{"to": "4 P", "distance_Å": 2.37, "stretching_constant_eV_per_Å2": 6.7}], "principal_stiffnesses_against_moving_that_atom_alone_eV_per_Å2": {"As": [9.4, 9.4, 9.4], "Ga in the pure crystal": [11.3, 11.3, 11.3]}}, "PBEsol": {"mean_conductivity_at_300_K_W_per_m_K": {"pure": 98.3, "1e17 per cm³": 96.1, "1e18 per cm³": 83.7, "1e19 per cm³": 55.5, "1e20 per cm³": 28.3, "1e21 per cm³": 10.7}, "defects_per_cm3_that_lower_it_by": {"a tenth": 5.7e+17, "half": 1.6e+19}, "with_1e20_defects_per_cm3": {"fall_at_300_K_percent": 71, "added_thermal_resistivity_at_300_K_m_K_per_kW": 25, "conductivity_at_300_K_with_part_of_the_scattering_W_per_m_K": {"the change of mass alone": 97.2, "the change of the bonds alone": 28.5}, "other_conductivities_W_per_m_K": {"at 200 K": {"pure": 168, "with_defects": 39.3}, "at 400 K": {"pure": 66.4, "with_defects": 22.5}, "at 600 K": {"pure": 38.3, "with_defects": 16.1}, "with boundaries that limit free paths to 20 nm, at 300 K": {"pure": 8.13, "with_defects": 5.94}, "with boundaries that limit free paths to 100 nm, at 300 K": {"pure": 22.0, "with_defects": 11.2}, "with boundaries that limit free paths to 1000 nm, at 300 K": {"pure": 56.3, "with_defects": 17.1}}, "below_which_half_of_the_heat_is_carried_by_relaxation_times_at_300_K": {"frequency_THz": {"pure": 2.0}, "free_path_nm": {"pure": 760}}, "mean_scattering_rates_of_phonons_at_300_K_per_ns": {"0.5 THz": {"by_the_defects": 0.22, "by_their_mass_alone": 6.2e-05, "by_their_bonds_alone": 0.22, "in_the_pure_crystal": 0.88}, "1 THz": {"by_the_defects": 5.1, "by_their_mass_alone": 0.0012, "by_their_bonds_alone": 5.1, "in_the_pure_crystal": 3.4}, "1.5 THz": {"by_the_defects": 68, "by_their_mass_alone": 0.0082, "by_their_bonds_alone": 67, "in_the_pure_crystal": 3.5}, "2 THz": {"by_the_defects": 240, "by_their_mass_alone": 0.049, "by_their_bonds_alone": 240, "in_the_pure_crystal": 5.6}, "3 THz": {"by_the_defects": 50, "by_their_mass_alone": 0.65, "by_their_bonds_alone": 49, "in_the_pure_crystal": 32}, "4 THz": {"by_the_defects": 37, "by_their_mass_alone": 0.57, "by_their_bonds_alone": 36, "in_the_pure_crystal": 110}}}, "lowest_resonance": {"frequency_THz": 1.9}, "the_guest's_neighbours": [{"to": "4 P", "distance_Å": 2.49, "stretching_constant_eV_per_Å2": 4.2}], "Ga's_neighbours_in_the_pure_crystal": [{"to": "4 P", "distance_Å": 2.37, "stretching_constant_eV_per_Å2": 6.5}], "principal_stiffnesses_against_moving_that_atom_alone_eV_per_Å2": {"As": [8.8, 8.8, 8.8], "Ga in the pure crystal": [10.6, 10.6, 10.6]}}}, "agreement": "At 300 K, 1e20 of these defects per cm³ lower the mean conductivity by 74% in r²SCAN, 76% in HSE06 and 71% in PBEsol. So the methods agree closely on the added resistivity, whose largest value is 1.09 times the smallest. Beside that of the Ga that it replaces, the guest's mean stiffness is 21% lower in r²SCAN, 17% lower in HSE06 and 18% lower in PBEsol. In every method the change of the bonds alone scatters more than that of mass. The lowest resonance is at 2.0 THz in r²SCAN, 1.9 THz in HSE06 and 1.9 THz in PBEsol.", "structure": {"host": {"cell_in_Å": {"r²SCAN": {"a": 5.467}, "HSE06": {"a": 5.463}, "PBEsol": {"a": 5.474}}, "sites_in_r²SCAN": [["Ga", "4a", 0.0, 0.0, 0.0], ["P", "4c", 0.25, 0.25, 0.25]], "starting_structure": "a measured one from the Crystallography Open Database"}, "the_guest's_place_in_r²SCAN_as_fractions_of_the_cell": [0.0, 0.0, 0.0], "nearby_atoms_in_r²SCAN_in_Å_from_the_guest_with_x_along_a_and_y_in_the_plane_of_a_and_b": [["As", 0.0, 0.0, 0.0], ["P", 1.45, 1.45, 1.45], ["P", -1.45, -1.45, 1.45], ["P", -1.45, 1.45, -1.45], ["P", 1.45, -1.45, -1.45], ["Ga", 2.76, 2.76, 0.0], ["Ga", -2.76, -2.76, 0.0], ["Ga", -2.76, 0.0, -2.76], ["Ga", 0.0, 2.76, -2.76], ["Ga", 2.76, 0.0, 2.76], ["Ga", 0.0, -2.76, 2.76], ["Ga", 2.76, -2.76, 0.0], ["Ga", 0.0, -2.76, -2.76], ["Ga", 2.76, 0.0, -2.76], ["Ga", -2.76, 2.76, 0.0], ["Ga", -2.76, 0.0, 2.76], ["Ga", 0.0, 2.76, 2.76]]}, "notes": {"on all the methods": ["These values are for this defect alone, spread at random, with no clusters or precipitates. The higher concentrations may be far more than the crystal can dissolve.", "Spin–orbit coupling is left out.", "In r²SCAN, the added resistivity at 1e20 per cm³ changes by 0.31% without the finest mesh of wavevectors, by relaxation times, and by 3.4% if the second neighbours' own force constants come from the strain alone.", "In the small supercell, one k-point leaves a force of up to 0.36 eV/Å in r²SCAN on the structure that was relaxed with several. So the defect feels its periodic images strongly there, and the other methods' differences from r²SCAN are less sure.", "The pure crystal's own force constants and scattering rates were calculated once beforehand, in 113 core-hours, which the runs below leave out."], "on r²SCAN": ["Left free, it lost some of the symmetry of r²SCAN's structure in the small supercell, but gained only 6 meV by that. The single k-point lacks that symmetry too and is the likely cause, so it was relaxed again with the symmetry held, and that is the structure used."], "on HSE06": ["Force constants that should be equal differ from their mean by up to 0.41 eV/Å², or 3.3% of a host atom's stiffness, so they are rough.", "Left free, it lost some of the symmetry of r²SCAN's structure in the small supercell, but gained under 1 meV by that. The single k-point lacks that symmetry too and is the likely cause, so it was relaxed again with the symmetry held, and that is the structure used."], "on PBEsol": ["Force constants that should be equal differ from their mean by up to 0.37 eV/Å², or 3.2% of a host atom's stiffness, so they are rough.", "Left free, it lost some of the symmetry of r²SCAN's structure in the small supercell, but gained under 1 meV by that. The single k-point lacks that symmetry too and is the likely cause, so it was relaxed again with the symmetry held, and that is the structure used."]}, "run_times": ["r²SCAN relaxation in VASP, 3 runs (64 to 216 atoms): 452 to 1,357 s each on 32 vCPUs (AMD EPYC, Intel Xeon).", "r²SCAN relaxation in VASP (64 atoms): 54 s on 16 vCPUs (AMD EPYC).", "r²SCAN force constants in VASP, 3 runs (64 atoms): 224 to 2,869 s each on 16 vCPUs (AMD EPYC).", "the change in the force constants, and the supercell's stability, 7 runs: 1 to 3 s each on 4 vCPUs (AMD EPYC, Intel Xeon).", "r²SCAN force constants in VASP, 2 runs (216 atoms): 1,441 to 1,487 s each on 32 vCPUs (AMD EPYC, Intel Xeon).", "the T-matrix, and the Boltzmann equation in phono3py, 3 runs: 276 to 379 s each on 16 vCPUs (AMD EPYC, Intel Xeon).", "the scattering's phase shifts, for any resonances, 3 runs: 118 to 123 s each on 16 vCPUs (AMD EPYC).", "HSE06 relaxation in VASP, 2 runs (64 atoms): 467 to 509 s each on 16 vCPUs (AMD EPYC).", "HSE06 force constants in VASP, 2 runs (64 atoms): 1,419 to 1,430 s each on 16 vCPUs (Intel Xeon).", "PBEsol relaxation in VASP, 2 runs (64 atoms): 68 to 77 s each on 16 vCPUs (AMD EPYC).", "PBEsol force constants in VASP, 2 runs (64 atoms): 148 to 304 s each on 16 vCPUs (AMD EPYC, Intel Xeon)."]}